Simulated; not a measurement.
{"formula": "YNbON2", "space_group": "P1", "property": "effective masses", "method": {"name": "r²SCAN without spin–orbit coupling or phonons, as the bare bands' conductivity masses, averaged over each edge's carriers at 300 K", "program": "The DFT code and BoltzTraP2 26.3.1", "known_error": "In our tests against HSE06 with spin–orbit coupling, r²SCAN's mean masses were 8% off for the electrons of 12 semiconductors and 13% off for the holes of nine, which were mostly too light."}, "notes": ["A carrier's mass is the harmonic mean over directions.", "The distance to the next band is the least at one k-point, among the states within 0.1 eV of the edge.", "Coordinates of k are in the reciprocal axes of the conventional cell.", "The remaining notes are on the crystal's structure and ground state.", "The gap in r²SCAN is typically 20 to 30% too narrow, by our tests."], "values": {"electron_mass_mₑ": 0.73, "electron_masses_by_direction_mₑ": {"at 12° from [1−10]": 0.4, "at 13° from [110]": 0.65, "normal to the ab plane": 31}, "electron_density_of_states_mass_mₑ": 1.7, "effective_density_of_conduction_states_at_300_K_per_cm3": 5.3e+19, "conduction_bottom_at": "zone-boundary point k = (0, 0, 0.5)", "distance_to_the_next_conduction_band_eV": 0.0, "hole_mass_mₑ": 1.6, "hole_masses_by_direction_mₑ": {"at 2° from a": 0.89, "along c": 1.6, "at 2° from the normal to the ac plane": 9.7}, "hole_density_of_states_mass_mₑ": 1.9, "effective_density_of_valence_states_at_300_K_per_cm3": 6.4e+19, "valence_top_at": "zone-boundary point k = (0.5, 0, 0.5)", "distance_to_the_next_valence_band_eV": 0.09}, "structure": {"cell": {"a": 7.886, "b": 7.897, "c": 7.991, "alpha": 87.7, "beta": 89.93, "gamma": 89.83}, "sites": [["Y", "1a", 0, 0, 0], ["Y", "1a", 0.0062, 0.4929, 0.0077], ["Y", "1a", 0.0036, 0.9844, 0.5162], ["Y", "1a", 0.0112, 0.5124, 0.5017], ["Y", "1a", 0.4997, 0.4205, 0.4596], ["Y", "1a", 0.5087, 0.9437, 0.438], ["Y", "1a", 0.5046, 0.4349, 0.9483], ["Y", "1a", 0.5149, 0.9324, 0.9611], ["Nb", "1a", 0.2474, 0.2059, 0.2197], ["Nb", "1a", 0.2511, 0.2077, 0.7183], ["Nb", "1a", 0.2596, 0.734, 0.7208], ["Nb", "1a", 0.2701, 0.7162, 0.2128], ["Nb", "1a", 0.7411, 0.6977, 0.2235], ["Nb", "1a", 0.7415, 0.7132, 0.714], ["Nb", "1a", 0.7617, 0.2268, 0.7132], ["Nb", "1a", 0.774, 0.227, 0.2289], ["O", "1a", 0.0086, 0.7502, 0.1558], ["O", "1a", 0.0111, 0.6344, 0.7655], ["O", "1a", 0.1988, 0.4644, 0.2907], ["O", "1a", 0.3227, 0.4615, 0.6861], ["O", "1a", 0.5047, 0.2914, 0.2023], ["O", "1a", 0.507, 0.1783, 0.8147], ["O", "1a", 0.693, 0.9627, 0.1858], ["O", "1a", 0.8162, 0.9612, 0.7882], ["N", "1a", 0.0067, 0.1382, 0.268], ["N", "1a", 0.0072, 0.2536, 0.6691], ["N", "1a", 0.2, 0.7598, 0.489], ["N", "1a", 0.1975, 0.9636, 0.7862], ["N", "1a", 0.2072, 0.2701, 0.9896], ["N", "1a", 0.3096, 0.6563, 0.987], ["N", "1a", 0.3164, 0.9641, 0.1831], ["N", "1a", 0.3165, 0.1689, 0.4906], ["N", "1a", 0.5059, 0.6731, 0.3001], ["N", "1a", 0.5076, 0.7904, 0.6981], ["N", "1a", 0.6967, 0.1612, 0.4903], ["N", "1a", 0.6975, 0.4651, 0.684], ["N", "1a", 0.7081, 0.6666, 0.9863], ["N", "1a", 0.8049, 0.2582, 0.99], ["N", "1a", 0.8179, 0.4638, 0.2851], ["N", "1a", 0.8147, 0.7656, 0.4858]], "relaxed_in": "r²SCAN", "starting_structure": "a calculated one from the Open Quantum Materials Database"}, "ground_state": {"method": "r²SCAN", "program": "dft", "energy_above_hull_meV_per_atom": 48, "magnetic_order": "none"}, "run_times": {"this_property": ["r²SCAN single point with band energies, 6 runs (40 atoms, 16 k-points): from 32 s (bands at 56 k-points) to 3.2 min (bands at 320 k-points) on 16 vCPUs (AMD EPYC), summing to 12 min.", "BoltzTraP2, band interpolation and Boltzmann transport (40 atoms, 8 bands, 708 irreducible k-points): 25 s on 4 vCPUs (Intel Xeon).", "Together these used 3.3 vCPU-hours."]}}